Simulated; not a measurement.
{"formula": "HfTi3O8", "space_group": "P-1", "property": "Seebeck coefficient against doping and temperature", "of": {"carriers": "electrons"}, "method": {"name": "Boltzmann equation at a constant relaxation time, on HSE06's bands with spin–orbit coupling, as our own script fitted them to its levels and r²SCAN's", "program": "The DFT code and BoltzTraP2 26.3.1", "known_error": "In our only tests with gaps over 1 eV in r²SCAN, on three oxides and TiCoSb, whose gaps reach 2.2 eV, it fell short of all 14 measured coefficients, typically by a third. Our checks add no k-points between the lines that a note describes, so a value can occasionally be off by several times what they show, above all where many bands cross near an edge, as in a supercell."}, "notes": ["Each mass is that of one parabolic band with as many electrons and the same conductivity or Seebeck coefficient.", "The values without an axis are for grains of all orientations side by side. In so low a symmetry the axes are the conductivity's principal ones, which are found anew at each doping and temperature.", "While one sign of carrier conducts, the coefficient depends on how the relaxation time changes with energy, and not on its length. The second set of values has scattering in proportion to the density of states, which in doped crystals missed measurements by more, nearly always falling short, and sometimes had the wrong sign.", "Doping only moves the Fermi level in the static crystal's bands, which is crude at 10²¹ per cm³. Phonon drag and polarons are left out, and whether the crystal can be so doped or so heated isn't calculated.", "The remaining notes are on the crystal's structure and ground state.", "The gap in r²SCAN is typically 20 to 30% too narrow, by our tests."], "caution": "Some of these results are doubtful; see the notes after them.", "structure": {"cell": {"a": 4.891, "b": 5.16, "c": 9.853, "alpha": 91.16, "beta": 90.99, "gamma": 99.23}, "sites": [["Hf", "2i", 0.2148, 0.2923, 0.228], ["Ti", "2i", 0.2172, 0.2761, 0.7245], ["Ti", "2i", 0.2349, 0.7904, 0.5234], ["Ti", "2i", 0.2372, 0.7901, 0.0265], ["O", "2i", 0.0377, 0.0412, 0.3764], ["O", "2i", 0.0461, 0.0427, 0.8702], ["O", "2i", 0.0598, 0.5562, 0.3781], ["O", "2i", 0.0687, 0.5327, 0.881], ["O", "2i", 0.4231, 0.6312, 0.6524], ["O", "2i", 0.4411, 0.1368, 0.5934], ["O", "2i", 0.4409, 0.6567, 0.1605], ["O", "2i", 0.4441, 0.1448, 0.0863]], "relaxed_in": "r²SCAN", "starting_structure": "an ordered model of a disordered alloy, made by putting other elements into a structure from the Materials Project or the Crystallography Open Database and relaxing it with the learned potential PET-OMat"}, "values": {"net_doping_per_cm3": [1e+18, 1e+19, 1e+20, 1e+21], "seebeck_coefficient_microvolt_per_K": {"300 K": [-757, -559, -361, -169], "600 K": [-823, -625, -427, -230], "900 K": [-854, -655, -457, -258]}, "seebeck_coefficient_with_scattering_by_density_of_states_microvolt_per_K": {"300 K": [-732, -533, -336, -146], "600 K": [-796, -597, -399, -202], "900 K": [-831, -632, -434, -236]}, "seebeck_coefficient_by_axis_microvolt_per_K": {"best conducting": {"300 K": [-750, -551, -353, -160], "600 K": [-809, -611, -412, -215], "900 K": [-839, -641, -442, -244]}, "second": {"300 K": [-757, -559, -362, -175], "600 K": [-835, -637, -439, -244], "900 K": [-866, -668, -469, -270]}, "third": {"300 K": [-786, -588, -389, -193], "600 K": [-848, -650, -451, -252], "900 K": [-874, -675, -477, -277]}}, "conductivity_over_relaxation_time_1e18_per_ohm_m_s": {"300 K": [0.0038, 0.038, 0.38, 3.7], "600 K": [0.0033, 0.033, 0.33, 3.2], "900 K": [0.0028, 0.028, 0.28, 2.8]}, "conductivity_over_relaxation_time_by_axis_1e18_per_ohm_m_s": {"best conducting": {"300 K": [0.0069, 0.069, 0.69, 6.6], "600 K": [0.0056, 0.056, 0.55, 5.3], "900 K": [0.0044, 0.044, 0.44, 4.2]}, "second": {"300 K": [0.0026, 0.026, 0.26, 2.5], "600 K": [0.0024, 0.024, 0.24, 2.4], "900 K": [0.0022, 0.022, 0.22, 2.2]}, "third": {"300 K": [0.0018, 0.018, 0.18, 2.0], "600 K": [0.002, 0.02, 0.2, 2.0], "900 K": [0.0019, 0.019, 0.19, 1.9]}}, "fermi_level_above_the_conduction_band_bottom_eV": {"300 K": [-0.17, -0.11, -0.05, 0.02], "600 K": [-0.39, -0.27, -0.15, -0.02], "900 K": [-0.62, -0.45, -0.27, -0.08]}, "conductivity_mass_in_electron_masses": {"300 K": [7.4, 7.5, 7.5, 7.7], "600 K": [8.5, 8.5, 8.5, 8.7], "900 K": [9.9, 9.9, 9.9, 10]}, "seebeck_mass_in_electron_masses": {"300 K": [7.7, 7.7, 7.7, 7.3], "600 K": [6.4, 6.4, 6.4, 6.2], "900 K": [5.4, 5.4, 5.4, 5.2]}, "highest_power_factor_over_relaxation_time_1e10_W_per_m_K2_s": {"300 K": 10, "600 K": 17, "900 K": 18}, "doping_at_that_power_factor_per_cm3": {"300 K": 1e+21, "600 K": 1e+21, "900 K": 1e+21}, "seebeck_coefficient_at_that_power_factor_microvolt_per_K": {"300 K": -169, "600 K": -230, "900 K": -258}, "gap_of_these_bands_eV": 4.06}, "ground_state": {"method": "r²SCAN", "program": "dft", "energy_above_hull_meV_per_atom": 50, "magnetic_order": "none"}, "notes_on_the_results": {"notes": ["The electrons are so heavy that they may hop rather than move in bands, which the calculation assumes.", "The bands are r²SCAN's, corrected by a fit to HSE06's own levels at 40 k-points. Near the edges the fit misses a point that is left out of it by about 4 meV, on average.", "The bands have a gap of 4.06 eV, against a gap of 2.87 eV in r²SCAN with spin–orbit coupling.", "Within 0.3 eV of their bottom, the conduction bands have minima at the zone-boundary point k = (0.5, −0.5, 0) (one valley), at a point near k = (0.26, 0.4, 0.19) (2 valleys, 0.08 eV higher) and at the zone-boundary point k = (0.5, −0.5, 0.5) (one valley, 0.20 eV higher). Here k is in the reciprocal axes of the conventional cell. Valleys with a barrier of under 15 meV between them count as one. Where two bands cross, the interpolation can make the crossing look like a valley.", "The sums count the calculated bands' states within 1.2 eV of the band edges, with BoltzTraP2's limit on the Fermi function's argument (fd._FD_XMAX) set to 60. For the second set, our script finds the mean squared velocity at each energy in bins of 0.005 meV, on up to eight randomly shifted k-meshes.", "BoltzTraP2 interpolated the bands from 2,436 k-points that symmetry leaves distinct, and misses further points near the edges by about 2 meV. The crystal's lattice planes lie up to 9.8 Å apart, so each k-point near a band edge was put on a line of 16 across the zone, at right angles to those planes. As a check, the sums were repeated with lines of half as many, and with a Fourier series that is smoother from one line to the next, each time with other random shifts. That changes the given tables of Seebeck coefficients and conductivities by 1% or less, with a coefficient's size taken as at least 86 μV/K and at most 500.", "The highest power factor is sought among the dopings of 10¹⁷ to 10²¹ per cm³ that give the coefficient the carriers' own sign, and leave the Fermi level within 0.5 eV of the gap. At 300, 600 and 900 K it is still rising at one of those limits."]}, "run_times": {"this_property": ["r²SCAN+SOC single point with band energies, 42 runs (24 atoms, 40 k-points): from 17 s (bands at 5 k-points) to 7.4 min (bands at 66 k-points) on 16 vCPUs, summing to 67 min.", "Gaussian-process model of a hybrid's correction to the bands, 3 runs: 4 to 6 s each on 4 vCPUs (AMD EPYC), summing to 15 s.", "HSE06+SOC single point with band energies, 4 runs (24 atoms, 16 k-points, light settings): from 89 s (bands at 6 k-points) to 1.9 min (bands at 9 k-points) on 32 vCPUs (AMD EPYC), summing to 6.8 min.", "BoltzTraP2, band interpolation and Boltzmann transport, 3 runs (24 atoms, 23 bands): from 38 s (1,220 irreducible k-points) to 84 s (2,436 irreducible k-points) on 4 vCPUs (AMD EPYC), summing to 3.2 min.", "BoltzTraP2, band interpolation and search for valleys (24 atoms, 23 bands, 468 irreducible k-points): 5 s on 4 vCPUs (AMD EPYC).", "Together these used 22 vCPU-hours."]}}